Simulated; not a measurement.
{"formula": "La2Cu4Ga3Al", "space_group": "P-4m2", "property": "plasma frequency and Fermi velocity", "method": {"name": "r²SCAN", "program": "The DFT code and BoltzTraP2 26.3.1", "known_error": "In our tests on 28 metals, its plasma frequencies missed the measured ones by 13% in the median and were mostly too high, most of all in the magnets Fe and FeSn, at 1.7 and 2.6 times the measured."}, "notes": ["BoltzTraP2 interpolated the bands from 1792 irreducible k-points. The sums over the Fermi surface are at 300 K, without spin–orbit coupling. The plasma frequency is Drude's, unscreened. All electrons are taken to have one mean free path λ, which isn't calculated. Correlations that make electrons heavier are left out."], "structure": {"cell": {"a": 4.262, "c": 10.122}, "sites": [["La", "2g", 0, 0.5, 0.2432], ["Cu", "1a", 0, 0, 0], ["Cu", "1b", 0.5, 0.5, 0], ["Cu", "2g", 0, 0.5, 0.6306], ["Ga", "1c", 0.5, 0.5, 0.5], ["Ga", "2g", 0, 0.5, 0.8749], ["Al", "1d", 0, 0, 0.5]], "relaxed_in": "r²SCAN", "starting_structure": "a calculated one from the Alexandria database"}, "values": {"plasma_frequency_eV": 4.73, "rms_fermi_velocity_1e5_m_per_s": 5.18, "resistivity_times_mean_free_path_1e-16_ohm_m2": 12.4, "lowest_plasma_frequency_eV": 3.99, "highest_plasma_frequency_eV": 5.06, "resistivity_times_mean_free_path_along_best_axis_1e-16_ohm_m2": 10.7, "resistivity_times_mean_free_path_along_worst_axis_1e-16_ohm_m2": 18.0}, "ground_state": {"method": "r²SCAN", "program": "dft", "energy_above_hull_meV_per_atom": 35, "magnetic_order": "none"}, "notes_on_the_results": {"notes": ["The plasma frequency is 5.06 eV in the ab plane and 3.99 along c, with a root mean square of 4.73. On their own k-mesh, these sums have 0.59 states per eV and atom at the Fermi level.", "The resistivity times λ is 10.7 × 10⁻¹⁶ Ω m² in the ab plane and 18.0 along c, with a harmonic mean of 12.4."]}, "run_times": {"this_property": ["r²SCAN single point with band energies (10 atoms, 256 k-points, bands at 50 k-points): 25 s on 4 vCPUs (AMD EPYC).", "r²SCAN single point with band energies, 9 runs (10 atoms, 256 k-points): from 13 s (bands at 126 k-points) to 40 s (bands at 320 k-points) on 16 vCPUs (AMD EPYC), summing to 4.6 min.", "BoltzTraP2, band interpolation and Boltzmann transport, 5 runs (10 atoms, 7 bands): from 5 s (50 irreducible k-points) to 21 s (1,792 irreducible k-points) on 4 vCPUs (Intel Xeon), summing to 46 s.", "Together these used 78 vCPU-minutes."]}}